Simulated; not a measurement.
{"formula": "CrN", "space_group": "I4/m", "property": "plasma frequency and Fermi velocity", "method": {"name": "r²SCAN", "program": "The DFT code and BoltzTraP2 26.3.1", "known_error": "In our tests on 28 metals, its plasma frequencies missed the measured ones by 13% in the median and were mostly too high, most of all in the magnets Fe and FeSn, at 1.7 and 2.6 times the measured."}, "notes": ["BoltzTraP2 interpolated the bands from 151 irreducible k-points. The sums over the Fermi surface are at 300 K, without spin–orbit coupling. The plasma frequency is Drude's, unscreened. All electrons are taken to have one mean free path λ, which isn't calculated. Correlations that make electrons heavier are left out.", "These are the figures of the magnetic order that is given, and can change much with that order.", "The remaining notes are on the crystal's structure and ground state.", "r²SCAN can give a metal moments that are too large, or that the real one lacks, and can choose the wrong order."], "values": {"plasma_frequency_eV": 2.91, "rms_fermi_velocity_1e5_m_per_s": 2.91, "resistivity_times_mean_free_path_1e-16_ohm_m2": 17.9, "lowest_plasma_frequency_eV": 1.75, "highest_plasma_frequency_eV": 4.4, "resistivity_times_mean_free_path_along_best_axis_1e-16_ohm_m2": 7.68, "resistivity_times_mean_free_path_along_worst_axis_1e-16_ohm_m2": 53.5}, "structure": {"cell": {"a": 7.721, "c": 3.2}, "sites": [["Cr", "8h", 0.1344, 0.3153, 0], ["N", "8h", 0.1023, 0.7364, 0]], "relaxed_in": "r²SCAN", "starting_structure": "a calculated one from the Alexandria database"}, "ground_state": {"method": "r²SCAN", "program": "dft", "energy_above_hull_meV_per_atom": 384, "magnetic_order": "antiferromagnetic"}, "notes_on_the_results": {"notes": ["The plasma frequency is 1.75 eV in the ab plane and 4.40 along c, with a root mean square of 2.91. On their own k-mesh, these sums have 0.46 states per eV and atom at the Fermi level.", "The resistivity times λ is 53.5 × 10⁻¹⁶ Ω m² in the ab plane and 7.68 along c, with a harmonic mean of 17.9.", "The remaining notes are on the crystal's structure and ground state.", "The crystal lies 384 meV per atom above another structure of this formula, a measured one (COD 9016422) in space group Fm-3m."]}, "run_times": {"this_property": ["r²SCAN single point with band energies, 3 runs (16 atoms, 450 k-points, spin-polarised): from 14 s (bands at 61 k-points) to 38 s (bands at 320 k-points) on 16 vCPUs (AMD EPYC), summing to 71 s.", "BoltzTraP2, band interpolation and Boltzmann transport, 2 runs (16 atoms, 18 bands): 4 s (61 irreducible k-points) and 5 s (151 irreducible k-points) on 4 vCPUs (AMD EPYC).", "Together these used 20 vCPU-minutes."]}}